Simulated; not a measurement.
{"formula": "Ce5Si3", "space_group": "P6_3/mcm", "property": "Bader charges", "method": {"name": "r²SCAN, with Bader's analysis of the density", "program": "our DFT code", "known_error": "In our tests on over 100 crystals, our DFT code's and VASP's mean charges of an element differed by 0.01 e in the median, and by about 0.3 e at most, in perchlorates, where our DFT code's match a calculation with all the electrons."}, "notes": ["Sites are numbered by element in the order of the structure's list, and are given only where an element's atoms differ by 0.05 e or more.", "A Bader charge is not an oxidation state: in a salt it's usually smaller, and in an alloy it also counts how the atoms share the space.", "Our own script averages the atoms' charges, and gives any maximum of the density on a bond between two like atoms of a non-metal or metalloid to those atoms.", "Electrons between the atoms, as in an electride, count as an atom's unless the density has a maximum there.", "The remaining notes are on the crystal's structure and ground state.", "A real form can lie above another if it is made at high pressure or temperature. DFT can also misrank two forms, as r²SCAN puts rutile above anatase, and hcp Co above bcc.", "r²SCAN leaves the 4f electron of trivalent Ce at the Fermi level, which can make an insulator a metal. A partly filled 4f shell has several states in r²SCAN, and a calculation can end in one that is up to 0.1 eV per atom above the lowest.", "r²SCAN can give a metal moments that are too large, or that the real one lacks, and can choose the wrong order."], "caution": "The crystal's structure or ground state is in some doubt; see the notes after the results.", "structure": {"cell": {"a": 8.953, "c": 6.308}, "sites": [["Ce", "4d", "1/3", "2/3", 0], ["Ce", "6g", 0.2761, 0, 0.25], ["Si", "6g", 0.6258, 0, 0.25]], "relaxed_in": "r²SCAN", "starting_structure": "a calculated one from the Materials Project"}, "values": {"mean_charges_e": {"Ce": 1.11, "Si": -1.85}, "charges_of_unlike_sites_e": {"Ce1": 0.98, "Ce2": 1.19}, "mean_basin_volumes_Å3": {"Ce": 24.8, "Si": 31.6}}, "ground_state": {"method": "r²SCAN", "program": "our DFT code", "energy_above_hull_meV_per_atom": 30, "magnetic_order": "ferromagnetic"}, "notes_on_the_results": {"notes": ["The remaining notes are on the crystal's structure and ground state.", "The crystal lies 30 meV per atom above another structure of this formula, one from the Materials Project in space group I4/mcm."]}, "run_times": {"this_property": ["Our DFT code, r²SCAN single point with Bader charges (16 atoms, 288 k-points, spin-polarised): 2.7 min on 16 vCPUs (AMD EPYC)."]}}